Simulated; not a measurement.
{"formula": "Ba4MgSi2N6", "space_group": "Fddd", "property": "Bader charges", "method": {"name": "r²SCAN, with Bader's analysis of the density", "program": "our DFT code", "known_error": "In our tests on over 100 crystals, our DFT code's and VASP's mean charges of an element differed by 0.01 e in the median, and by about 0.3 e at most, in perchlorates, where our DFT code's match a calculation with all the electrons."}, "notes": ["Sites are numbered by element in the order of the structure's list, and are given only where an element's atoms differ by 0.05 e or more.", "A Bader charge is not an oxidation state: in a salt it's usually smaller, and in an alloy it also counts how the atoms share the space.", "Our own script averages the atoms' charges, and gives any maximum of the density on a bond between two like atoms of a non-metal or metalloid to those atoms.", "The remaining notes are on the crystal's structure and ground state.", "The gap in r²SCAN is typically 20 to 30% too narrow, by our tests."], "values": {"mean_charges_e": {"Ba": 1.41, "Mg": 1.66, "Si": 3.07, "N": -2.24}, "charges_of_unlike_sites_e": {"N1": -2.28, "N2": -2.22}, "mean_basin_volumes_Å3": {"Ba": 25.1, "Mg": 6.7, "Si": 3.5, "N": 19.1}}, "structure": {"origin_choice": 2, "cell": {"a": 7.891, "b": 11.363, "c": 20.412}, "sites": [["Ba", "16g", 0.125, 0.125, 0.2938], ["Ba", "16g", 0.125, 0.125, 0.4749], ["Mg", "8a", 0.125, 0.125, 0.125], ["Si", "16e", 0.4671, 0.125, 0.125], ["N", "16f", 0.125, 0.5099, 0.125], ["N", "32h", 0.0855, 0.3705, 0.4431]], "relaxed_in": "r²SCAN", "starting_structure": "a calculated one from the Materials Project"}, "ground_state": {"method": "r²SCAN", "program": "our DFT code", "energy_above_hull_meV_per_atom": 0, "magnetic_order": "none"}, "run_times": {"this_property": ["Our DFT code, r²SCAN single point with Bader charges (26 atoms, 96 k-points): 21 s on 16 vCPUs (AMD EPYC)."]}}